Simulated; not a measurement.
{"formula": "Ca2Ni2Si", "space_group": "C2/c", "property": "band gap", "method": {"name": "HSE06, without phonons or spin–orbit coupling", "program": "dft", "known_error": "In our tests HSE06 closed several narrow gaps, of up to 0.3 eV, and an optical one of 0.75 eV. A zero can also be false where the real crystal has a lower symmetry."}, "values": {"band_gap_eV": 0.0}, "structure": {"cell": {"a": 9.156, "b": 5.54, "c": 7.461, "beta": 100.94}, "sites": [["Ca", "8f", 0.1538, 0.1181, 0.1535], ["Ni", "8f", 0.1177, 0.3741, 0.5038], ["Si", "4e", 0, 0.5938, 0.25]], "relaxed_in": "r²SCAN", "starting_structure": "a calculated one from the Alexandria database"}, "ground_state": {"method": "r²SCAN", "program": "dft", "energy_above_hull_meV_per_atom": 19, "band_gap_eV": 0.0, "magnetic_order": "none"}, "run_times": {"this_property": ["HSE06 single point with band energies (10 atoms, 75 k-points, bands at 15 k-points): 27 s on 16 vCPUs (AMD EPYC)."]}}